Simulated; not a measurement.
{"material": "amorphous B₅₇N₁₉H₁₄Si₁₀ at 2.378 g/cm³", "family": "covalent amorphous films", "design": {"base": "B", "second": "Si", "second_percent": 10, "third": "H", "third_percent": 14, "fourth": "N", "fourth_percent": 19, "packing": 91}, "nominal_atomic_percent": {"B": 57.0, "H": 14.0, "N": 19.0, "Si": 10.0}, "method": "One cell of this glass, which learned potentials quenched from the melt and DFT then relaxed. One cell's values scatter about the glass's. Springs hindered gas molecules from forming while it was hot, and where there is Si they also hinder any O from bonding to C or H. The density is an input. So fast a quench leaves far more dangling bonds than a real film has, and the composition may really crystallise or unmix. VASP then calculated the cells in r²SCAN+rVV10 at one k-point, without spin. A cell counts as relaxed if no force is over 0.15 eV/Å. A learned potential proposes how the ions follow a strain or a field, and directions in which it slides are pinned. That can leave one cell's modulus a fifth too high. The moduli are Voigt's averages, an upper bound. Neighbours are counted within 0.4 Å of the sum of their covalent radii but not across four-membered rings, and their means are over the atoms other than hydrogen. The mean bond length averages each kind of bond's median, and leaves out bonds to hydrogen. The formation energy is from the elements' crystals and molecules, whose runs had their own cutoff and k-meshes, with no correction. The electrons' responses are plain r²SCAN's. The spectrum is of independent electrons on a finer mesh, with the empty bands raised by HSE06's shift. The index is at 633 nm, from ε∞ in a finite field, with that spectrum's dispersion. A defect's absorption can pull a cell's index below √ε∞.", "check_against_measurements": {"summary": "Against measurements on deposited films, at their measured densities, this method's mean error, and its root-mean-square error in a change, were: Young's modulus 15% high and 31% (9 cases, and 4 with no value); index 31% high and 76% (10 cases, and 7 with no value); dielectric constant κ 4% low and 23% (13 cases, and 1 with no value). Over amorphous materials of all sorts, they were 1% high and 2% for 50 bond lengths, and 1% high and 13% for 53 coordination numbers. The index did no better than predicting no change. No formation energy or thermal conductivity was compared.", "properties": {"Young's modulus": {"bar": "missed, with an error in a change of 31%, against a bar of 22% and 143% for predicting no change", "least_change_taken_as_resolved": "37%"}, "dielectric constant κ": {"bar": "missed, with an error in a change of 23%, against a bar of 15% and 40% for predicting no change", "least_change_taken_as_resolved": "27%"}, "mean bond length": {"bar": "missed, with an error in a change of 2.7% among films, against a bar of 2% and 22% for predicting no change", "least_change_taken_as_resolved": "4%"}, "mean coordination number": {"bar": "missed, with an error in a change of 13% (15% among films), against a bar of 10% and 69% for predicting no change", "least_change_taken_as_resolved": "17%"}}, "failed": {"refractive index": "an error in a change of 76%, against a bar of 3.5% and 18% for predicting no change"}}, "atoms_in_the_cell": {"B": 63, "H": 16, "N": 21, "Si": 11}, "density_g_per_cm3": 2.378, "youngs_modulus_gpa": 238.048, "mean_coordination": 4.537, "mean_bond_length_angstrom": 1.732, "formation_energy_ev_per_atom": -0.212, "pressure_gpa": 5.319, "bulk_modulus_gpa": 150.29, "shear_modulus_gpa": 96.296, "hse06_gap_between_levels_at_gamma_ev": 0.986, "failures": ["It gave no response to a field. Its ε∞ was very uneven or far too large, as a level in the gap can make it, and is left out."], "structure_from_the_learned_potential": {"cubic_cell_side_angstrom": 9.683, "positions_angstrom": {"B": [[1.627, 1.55, 6.868], [1.42, 3.815, 9.233], [7.843, 5.941, 1.286], [4.424, 6.975, 7.279], [8.789, 0.84, 6.721], [0.841, 3.779, 1.118], [3.666, 3.19, 6.055], [8.729, 5.964, 2.953], [7.727, 7.656, 5.271], [3.347, 5.91, 0.076], [4.911, 1.492, 7.969], [4.4, 2.821, 8.909], [3.548, 7.516, 0.843], [5.599, 7.253, 8.563], [2.952, 1.52, 4.485], [6.966, 4.426, 8.672], [2.69, 0.263, 7.076], [3.253, 8.655, 9.287], [1.338, 2.209, 0.248], [8.607, 2.751, 4.857], [5.963, 3.303, 0.093], [6.036, 5.815, 1.497], [4.961, 8.419, 0.056], [2.471, 4.588, 0.68], [2.951, 7.775, 7.81], [2.92, 3.061, 9.621], [2.069, 4.128, 2.35], [4.998, 6.637, 0.434], [4.465, 8.58, 8.016], [5.053, 6.704, 5.772], [7.094, 6.592, 2.668], [6.974, 4.499, 0.755], [3.86, 7.234, 4.063], [7.582, 6.074, 4.31], [3.067, 6.131, 7.981], [8.179, 8.446, 6.764], [4.968, 1.197, 6.186], [6.14, 0.027, 0.425], [2.119, 8.934, 3.963], [0.509, 1.008, 8.883], [5.333, 4.188, 8.369], [4.675, 5.751, 8.57], [0.477, 0.904, 4.696], [6.453, 0.703, 8.525], [3.644, 3.622, 1.511], [4.356, 9.554, 3.288], [0.482, 4.672, 8.126], [9.382, 8.523, 0.499], [2.329, 7.176, 9.303], [8.753, 6.919, 0.225], [9.422, 6.239, 8.448], [2.862, 2.723, 2.713], [2.809, 1.907, 1.253], [1.334, 2.421, 2.088], [4.766, 3.086, 7.26], [5.381, 4.108, 1.778], [0.692, 7.004, 9.521], [1.227, 6.733, 4.231], [1.334, 3.225, 5.302], [7.17, 0.303, 7.055], [8.423, 4.977, 7.866], [6.317, 3.913, 6.985], [5.598, 1.654, 9.574]], "H": [[7.094, 3.04, 6.674], [8.337, 1.782, 0.673], [6.169, 7.281, 5.711], [2.676, 0.005, 9.308], [6.254, 4.854, 6.232], [3.094, 7.682, 1.906], [9.203, 3.869, 7.729], [3.531, 2.587, 3.673], [8.252, 5.216, 6.618], [5.656, 7.924, 3.249], [1.861, 4.955, 3.184], [3.321, 0.83, 1.205], [6.903, 7.737, 2.499], [2.134, 2.495, 7.372], [2.013, 8.252, 5.993], [0.487, 1.843, 2.704]], "N": [[0.155, 9.294, 9.072], [1.555, 1.781, 5.113], [6.264, 0.65, 5.831], [9.644, 3.66, 5.137], [4.751, 8.247, 3.569], [0.862, 6.113, 5.462], [5.842, 3.703, 3.236], [7.807, 8.661, 4.203], [7.057, 1.312, 2.907], [0.252, 1.307, 7.446], [8.79, 1.293, 5.165], [0.217, 6.903, 3.172], [2.46, 7.543, 4.119], [2.471, 3.967, 5.739], [3.105, 0.24, 3.842], [4.539, 6.039, 4.599], [4.157, 0.265, 7.32], [0.741, 9.342, 4.124], [1.995, 8.58, 6.966], [4.005, 1.972, 5.376], [9.009, 9.165, 1.745]], "Si": [[0.242, 8.264, 7.614], [7.558, 7.415, 8.344], [5.373, 0.976, 1.956], [9.231, 8.455, 3.257], [7.29, 0.536, 4.506], [1.822, 5.244, 6.745], [7.797, 0.612, 1.381], [8.767, 4.2, 1.812], [7.414, 3.061, 3.295], [9.06, 5.277, 5.183], [5.842, 5.334, 3.725]]}}, "structure_relaxed_by_dft": {"cubic_cell_side_angstrom": 9.683, "positions_angstrom": {"B": [[1.625, 1.581, 6.872], [1.38, 3.853, 9.281], [7.857, 5.954, 1.307], [4.421, 7.0, 7.286], [8.836, 0.748, 6.705], [0.854, 3.764, 1.182], [3.705, 3.202, 6.003], [8.716, 5.977, 2.942], [7.732, 7.648, 5.26], [3.302, 5.943, 0.099], [4.886, 1.521, 7.936], [4.361, 2.846, 8.885], [3.492, 7.565, 0.838], [5.579, 7.307, 8.586], [2.955, 1.492, 4.482], [6.963, 4.429, 8.71], [2.687, 0.304, 7.088], [3.221, 8.691, 9.249], [1.321, 2.221, 0.271], [8.611, 2.722, 4.898], [5.86, 3.323, 0.157], [5.995, 5.82, 1.529], [4.904, 8.448, 0.071], [2.491, 4.602, 0.708], [2.95, 7.799, 7.78], [2.906, 3.069, 9.601], [2.132, 4.087, 2.383], [4.963, 6.675, 0.468], [4.452, 8.609, 8.023], [5.06, 6.673, 5.797], [7.094, 6.597, 2.682], [6.981, 4.5, 0.76], [3.854, 7.176, 4.069], [7.585, 6.07, 4.328], [3.045, 6.149, 7.982], [8.214, 8.464, 6.733], [4.954, 1.172, 6.158], [6.102, 0.04, 0.409], [2.124, 8.89, 3.951], [0.507, 1.025, 8.892], [5.311, 4.23, 8.386], [4.655, 5.798, 8.593], [0.503, 0.875, 4.688], [6.506, 0.764, 8.556], [3.675, 3.625, 1.493], [4.344, 9.49, 3.312], [0.501, 4.661, 8.089], [9.385, 8.528, 0.485], [2.297, 7.207, 9.279], [8.726, 6.931, 0.225], [9.352, 6.284, 8.383], [2.938, 2.665, 2.676], [2.822, 1.854, 1.215], [1.385, 2.378, 2.102], [4.791, 3.107, 7.226], [5.407, 4.131, 1.762], [0.663, 7.01, 9.485], [1.219, 6.703, 4.21], [1.353, 3.198, 5.309], [7.129, 0.32, 7.06], [8.44, 4.916, 7.85], [6.364, 3.997, 7.062], [5.582, 1.693, 9.507]], "H": [[7.015, 3.035, 6.691], [8.324, 1.821, 0.708], [6.182, 7.268, 5.666], [2.637, 0.047, 9.23], [6.319, 4.931, 6.306], [3.027, 7.772, 1.894], [9.209, 3.837, 7.734], [3.587, 2.5, 3.649], [8.226, 5.196, 6.607], [5.669, 7.88, 3.272], [1.953, 4.87, 3.262], [3.321, 0.769, 1.129], [6.927, 7.749, 2.522], [2.032, 2.569, 7.355], [2.044, 8.255, 5.951], [0.563, 1.817, 2.768]], "N": [[0.194, 9.299, 9.069], [1.578, 1.746, 5.13], [6.299, 0.666, 5.855], [9.646, 3.626, 5.168], [4.753, 8.19, 3.582], [0.852, 6.107, 5.457], [5.823, 3.689, 3.237], [7.822, 8.653, 4.187], [7.035, 1.308, 2.922], [0.245, 1.29, 7.429], [8.816, 1.261, 5.157], [0.228, 6.887, 3.132], [2.46, 7.497, 4.103], [2.492, 3.973, 5.686], [3.114, 0.197, 3.867], [4.542, 5.992, 4.621], [4.182, 0.287, 7.263], [0.754, 9.318, 4.105], [1.996, 8.604, 6.916], [4.023, 1.966, 5.341], [8.991, 9.18, 1.724]], "Si": [[0.271, 8.28, 7.579], [7.536, 7.516, 8.404], [5.351, 0.923, 1.988], [9.242, 8.441, 3.229], [7.325, 0.518, 4.502], [1.822, 5.228, 6.72], [7.779, 0.631, 1.385], [8.761, 4.193, 1.844], [7.39, 3.054, 3.338], [9.055, 5.258, 5.21], [5.859, 5.314, 3.735]]}}, "run_times": ["melt and quenches on learned NEPs in LAMMPS, and an anneal on PET-MAD-S 1.6, 6 runs (109 to 111 atoms): 4,465 to 6,842 s each on 4 vCPUs (AMD EPYC, Intel Xeon).", "r²SCAN+rVV10 relaxation in VASP, 6 runs (109 to 111 atoms): 336 to 1,196 s each on 16 vCPUs (AMD EPYC).", "r²SCAN response to a field in VASP, 4 runs (109 to 111 atoms): 1,024 to 1,677 s each on 16 vCPUs (AMD EPYC).", "r²SCAN+rVV10 force constants in VASP, 3 runs (109 to 111 atoms): 545 to 645 s each on 16 vCPUs (AMD EPYC).", "r²SCAN+rVV10 elastic constants in VASP, 6 runs (109 to 111 atoms): 457 to 1,169 s each on 16 vCPUs (AMD EPYC, Intel Xeon).", "HSE06 levels in VASP, 4 runs (109 to 111 atoms): 38 to 65 s each on 16 vCPUs (AMD EPYC, Intel Xeon).", "r²SCAN optical spectrum in VASP, 4 runs (109 to 111 atoms): 155 to 339 s each on 16 vCPUs (AMD EPYC, Intel Xeon).", "r²SCAN+rVV10 force constants in VASP, with no result: 330 s on 16 vCPUs (AMD EPYC)."]}